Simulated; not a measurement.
{"formula": "TaNiRuIr", "space_group": "Pmmm", "property": "plasma frequency and Fermi velocity", "method": {"name": "r²SCAN", "program": "The DFT code and BoltzTraP2 26.3.1", "known_error": "In our tests on 28 metals, its plasma frequencies missed the measured ones by 13% in the median and were mostly too high, most of all in the magnets Fe and FeSn, at 1.7 and 2.6 times the measured."}, "notes": ["BoltzTraP2 interpolated the bands from 588 irreducible k-points. The sums over the Fermi surface are at 300 K, without spin–orbit coupling. The plasma frequency is Drude's, unscreened. All electrons are taken to have one mean free path λ, which isn't calculated. Correlations that make electrons heavier are left out."], "values": {"plasma_frequency_eV": 5.23, "rms_fermi_velocity_1e5_m_per_s": 5.2, "resistivity_times_mean_free_path_1e-16_ohm_m2": 10.2, "lowest_plasma_frequency_eV": 4.39, "highest_plasma_frequency_eV": 5.94, "resistivity_times_mean_free_path_along_best_axis_1e-16_ohm_m2": 8.0, "resistivity_times_mean_free_path_along_worst_axis_1e-16_ohm_m2": 14.3}, "structure": {"cell": {"a": 3.69, "b": 3.831, "c": 3.916}, "sites": [["Ta", "1a", 0, 0, 0], ["Ni", "1g", 0, 0.5, 0.5], ["Ru", "1f", 0.5, 0.5, 0], ["Ir", "1d", 0.5, 0, 0.5]], "relaxed_in": "r²SCAN", "starting_structure": "a calculated one from the Alexandria database"}, "ground_state": {"method": "r²SCAN", "program": "dft", "energy_above_hull_meV_per_atom": 7, "magnetic_order": "none"}, "notes_on_the_results": {"notes": ["The plasma frequency is 5.94 eV along c, 5.24 along b and 4.39 along a, with a root mean square of 5.23. On their own k-mesh, these sums have 0.54 states per eV and atom at the Fermi level.", "The resistivity times λ is 8.00 × 10⁻¹⁶ Ω m² along c, 10.2 along b and 14.3 along a, with a harmonic mean of 10.2."]}, "run_times": {"this_property": ["r²SCAN single point with band energies, 3 runs (4 atoms, 784 k-points): from 9 s (bands at 225 k-points) to 14 s (bands at 320 k-points) on 4 vCPUs (AMD EPYC), summing to 37 s.", "BoltzTraP2, band interpolation and Boltzmann transport, 2 runs (4 atoms, 6 bands): 8 s (225 irreducible k-points) and 9 s (588 irreducible k-points) on 4 vCPUs (AMD EPYC).", "Together these used 3.6 vCPU-minutes."]}}